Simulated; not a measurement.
{"formula": "ScZr2GaC", "space_group": "P4/mmm", "property": "plasma frequency and Fermi velocity", "method": {"name": "r²SCAN", "program": "The DFT code and BoltzTraP2 26.3.1", "known_error": "In our tests on 28 metals, its plasma frequencies missed the measured ones by 13% in the median and were mostly too high, most of all in the magnets Fe and FeSn, at 1.7 and 2.6 times the measured."}, "notes": ["BoltzTraP2 interpolated the bands from 224 irreducible k-points. The sums over the Fermi surface are at 300 K, without spin–orbit coupling. The plasma frequency is Drude's, unscreened. All electrons are taken to have one mean free path λ, which isn't calculated. Correlations that make electrons heavier are left out."], "values": {"plasma_frequency_eV": 3.73, "rms_fermi_velocity_1e5_m_per_s": 4.73, "resistivity_times_mean_free_path_1e-16_ohm_m2": 16.8, "lowest_plasma_frequency_eV": 3.64, "highest_plasma_frequency_eV": 3.91, "resistivity_times_mean_free_path_along_best_axis_1e-16_ohm_m2": 15.2, "resistivity_times_mean_free_path_along_worst_axis_1e-16_ohm_m2": 17.8}, "structure": {"cell": {"a": 4.507, "c": 4.429}, "sites": [["Sc", "1a", 0, 0, 0], ["Zr", "2e", 0, 0.5, 0.5], ["Ga", "1c", 0.5, 0.5, 0], ["C", "1b", 0, 0, 0.5]], "relaxed_in": "r²SCAN", "starting_structure": "a calculated one from the Alexandria database"}, "ground_state": {"method": "r²SCAN", "program": "dft", "energy_above_hull_meV_per_atom": 97, "magnetic_order": "none"}, "notes_on_the_results": {"notes": ["The plasma frequency is 3.64 eV in the ab plane and 3.91 along c, with a root mean square of 3.73. On their own k-mesh, these sums have 0.43 states per eV and atom at the Fermi level.", "The resistivity times λ is 17.8 × 10⁻¹⁶ Ω m² in the ab plane and 15.2 along c, with a harmonic mean of 16.8."]}, "run_times": {"this_property": ["r²SCAN single point with band energies, 3 runs (5 atoms, 490 k-points): from 16 s (bands at 96 k-points) to 20 s (bands at 320 k-points) on 4 vCPUs (Intel Xeon), summing to 55 s.", "BoltzTraP2, band interpolation and Boltzmann transport, 2 runs (5 atoms, 2 bands): 4 s (96 irreducible k-points) and 4 s (224 irreducible k-points) on 4 vCPUs (AMD EPYC).", "Together these used 4.2 vCPU-minutes."]}}